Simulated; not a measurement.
{"formula": "WCoB", "space_group": "Pnma", "property": "optical response and colour of a metal", "method": {"name": "r²SCAN", "program": "dft", "known_error": "In our tests on 21 metals, its reflectance near 633 nm missed the measured one by 4 percentage points in the median, but by 19 to 28 in copper, TiN and AuAl₂, and in an earlier test by 38 in VN."}, "notes": ["The spectrum is that of independent particles, without local fields or spin–orbit coupling. The free electrons' damping isn't calculated, but taken as 0.1 eV. The transitions between bands are smeared by 0.1 eV, and their lifetimes, which would smooth peaks and dips, are left out.", "A reflectance is a flat surface's at normal incidence, and the colour is that of its mirror reflection in daylight. They and ε are means over polarisations. The film is free-standing and has that mean ε, and the sunlight is AM1.5G. The sphere is far smaller than the wavelength, and a value for a range is a mean over photon energy.", "The lowest plasmon is taken as the first energy at which ε₁ rises through zero with an ε₂ under 2, or under 5 if that zero is sharp."], "structure": {"cell": {"a": 5.696, "b": 3.232, "c": 6.572}, "sites": [["W", "4c", 0.027, 0.25, 0.1748], ["Co", "4c", 0.1425, 0.25, 0.5583], ["B", "4c", 0.2707, 0.25, 0.8748]], "relaxed_in": "r²SCAN", "starting_structure": "a measured one from the Crystallography Open Database"}, "values": {"unscreened_plasma_energy_of_free_electrons_eV": 1.95, "least_unscreened_plasma_energy_over_polarisations_eV": 1.65, "polarisation_of_plasmon_and_onset": "along b", "lowest_plasmon_eV": null, "interband_onset_eV": null, "reflectance_percent": {"450 nm": 52, "550 nm": 58, "633 nm": 59, "650 nm": 60}, "permittivity_at_633_nm": {"ε1": 4.3, "ε2": 32}, "interband_ε2": {"0.5 eV": 56, "0.75 eV": 49, "1 eV": 49, "1.25 eV": 45, "1.5 eV": 44, "2 eV": 32, "3 eV": 20, "5 eV": 12}, "colour_CIELAB": {"L*": 81, "a*": -1, "b*": 5, "C*": 5}, "sunlight_absorbed_by_an_opaque_piece_percent": 40, "daylight_through_a_10_nm_film_percent": 15, "width_of_hyperbolic_range_eV": 0.0, "absorption_of_a_small_sphere_in_water_um2_per_um3": {"400 to 700 nm": 10, "700 to 1350 nm": 2.9}, "mean_interband_ε2_from_800_to_2500_nm": 48}, "ground_state": {"method": "r²SCAN", "program": "dft", "energy_above_hull_meV_per_atom": 0, "magnetic_order": "none"}, "notes_on_the_results": {"notes": ["The free electrons' plasma energy is 1.95 eV (1.6 along a, 2.3 along b and 1.8 along c). The plasmon is given for light polarised along b, where the crystal conducts best. That polarisation's ε₁ first rises through zero at 0.20 eV, but with an ε₂ of 117 that is too damped to count as a plasmon. That polarisation has no plasmon up to 24 eV.", "For light polarised along b, the ε₂ of the transitions between bands is already over 1 at 0.3 eV, the lowest energy that is looked at, so no onset is given.", "At 633 nm, by axis, ε is 3.5 + 27i along a, −0.24 + 29i along b and 9.7 + 40i along c. Depending on the polarisation, it reflects 57% along a, 60% along b and 61% along c, a contrast of 5 points by the unrounded values.", "The absorption of a small sphere of it in water has no strong, clear peak between 0.5 and 5 eV, but rises to 41 μm² per μm³ by 5 eV. The sphere's plasmon needs ε₁ near −3.5 and a small ε₂.", "From 3.09 eV to 5.85 eV, ε₁ is negative for one polarisation and positive for another, and that is the widest of several such stretches. But to count as hyperbolic it has to be larger in size than ε₂ in both, and no such range is 0.05 eV wide. Within that stretch it comes nearest at 4.81 eV, where ε is −0.07 + 13i along a, 1.8 + 11i along b and −1.6 + 10i along c."]}, "run_times": {"this_property": ["r²SCAN single point with independent-particle optics (12 atoms, 500 k-points, 82 empty bands): 14 min on 4 vCPUs (AMD EPYC)."]}}